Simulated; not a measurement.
{"formula": "C6H6CuN5", "space_group": "Pmmn", "property": "large polarons", "method": {"name": "r²SCAN+rVV10, by Fröhlich's model and Feynman's solution of it, from the band masses, the Born charges and the vibrations at Γ, with the response to a field in r²SCAN", "program": "dft", "known_error": "In our tests on six simple semiconductors and halides, the electrons' coupling lay within 20% of the value that follows from measurements in five (listed by Devreese, arXiv:cond-mat/0004497) and was half of it in CuCl (whose measured phonon we took from memory), and holes, edges of d or f bands and compounds of Pb, Bi or Po weren't tested."}, "notes": ["Masses are in electron masses, at the polar phonons' energy from each band edge, and α is the Fröhlich coupling. The model leaves out short-range forces, which can trap a carrier whatever its α.", "The remaining notes are on the crystal's structure and ground state.", "The gap in r²SCAN+rVV10 is typically 20 to 30% too narrow, by our tests."], "caution": "Some of these results are doubtful; see the notes after them.", "structure": {"origin_choice": 2, "cell": {"a": 7.444, "b": 10.168, "c": 5.455}, "sites": [["Cu", "2a", 0.25, 0.25, 0.1265], ["C", "4e", 0.25, 0.0363, 0.526], ["C", "4e", 0.25, 0.5452, 0.7416], ["C", "4f", 0.5994, 0.25, 0.8174], ["N", "2b", 0.25, 0.75, 0.3016], ["N", "4e", 0.25, 0.1029, 0.3545], ["N", "4f", 0.041, 0.25, 0.913], ["H", "4e", 0.25, 0.0177, 0.9043], ["H", "8g", 0.1303, 0.6073, 0.7431]], "relaxed_in": "r²SCAN+rVV10", "starting_structure": "a measured one from the Crystallography Open Database"}, "values": {"electron_frohlich_coupling": 4.13, "electron_polaron_binding_meV": 94, "electron_polaron_mass_m_e": 9.5, "hole_frohlich_coupling": null, "hole_polaron_binding_meV": null, "hole_polaron_mass_m_e": null, "mean_longitudinal_polar_phonon_meV": 21}, "ground_state": {"method": "r²SCAN+rVV10", "program": "dft", "energy_above_hull_meV_per_atom": 281, "magnetic_order": "none"}, "notes_on_the_results": {"notes": ["ε∞ is 2.83 and ε₀ is 3.82, and 1/ε∞ − 1/ε₀, as a mean over directions, is 0.0860. The longitudinal polar modes that screen most lie between 8 and 122 meV. One mean stands for them only roughly.", "Electrons, at Γ: the conductivity mass is 2.7, and α uses ⟨√m⟩² = 3.0. Summed over the polar modes, α is 4.13, and with a mean phonon of 21 meV the length √(ħ/2mω) is 7.7 Å. The polaron is bound by 93.5 meV, and its mass is 9.5. With the band's anisotropy, the coupling is taken to add to the polaron's mass as α = 4.83 would in a round band. By direction and band, the masses run from about 1.7 to 9.5 or more, so one mass stands for them only roughly.", "Holes, at Γ: their bands are flat in some direction, so they have no mass, and the model doesn't apply.", "The lowest vibration at Γ, at 24 cm⁻¹, is too near zero to tell whether the crystal would distort.", "The remaining notes are on the crystal's structure and ground state.", "Its volume ends 6% smaller than in the measured structure from which it began. The calculation leaves out thermal and zero-point expansion."]}, "run_times": {"this_property": ["r²SCAN+rVV10 finite-difference Γ-point phonons with their ground state (36 atoms, 24 k-points): 1.9 min on 16 vCPUs (AMD EPYC).", "r²SCAN DFPT permittivity and Born charges with their ground state (36 atoms, 24 k-points, further k-points of its own for the field's response): 18 s on 16 vCPUs (AMD EPYC).", "r²SCAN+rVV10 single point with band energies (36 atoms, 24 k-points, bands at 56 k-points): 17 s on 16 vCPUs (Intel Xeon).", "Together these used 39 vCPU-minutes."]}}